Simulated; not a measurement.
{"formula": "Na4TiS4", "space_group": "P-42_1c", "property": "effective masses", "method": {"name": "r²SCAN without spin–orbit coupling or phonons, as the bare bands' conductivity masses, averaged over each edge's carriers at 300 K", "program": "The DFT code and BoltzTraP2 26.3.1", "known_error": "In our tests against HSE06 with spin–orbit coupling, r²SCAN's mean masses were 8% off for the electrons of 12 semiconductors and 13% off for the holes of nine, which were mostly too light."}, "notes": ["A carrier's mass is the harmonic mean over directions.", "The distance to the next band is the least at one k-point, among the states within 0.1 eV of the edge.", "Coordinates of k are in the reciprocal axes of the conventional cell.", "The remaining notes are on the crystal's structure and ground state.", "The gap in r²SCAN is typically 20 to 30% too narrow, by our tests."], "caution": "The crystal's structure or ground state is in some doubt; see the notes after the results.", "values": {"electron_mass_mₑ": 2.7, "electron_masses_by_direction_mₑ": {"in the ab plane": 2.3, "along c": 4.5}, "electron_density_of_states_mass_mₑ": 2.8, "effective_density_of_conduction_states_at_300_K_per_cm3": 1.2e+20, "conduction_bottom_at": "Γ", "distance_to_the_next_conduction_band_eV": 0.06, "hole_mass_mₑ": 2.1, "hole_masses_by_direction_mₑ": {"in the ab plane": 1.7, "along c": 3.5}, "hole_density_of_states_mass_mₑ": 3.9, "effective_density_of_valence_states_at_300_K_per_cm3": 1.9e+20, "valence_top_at": "near k = (0.09, 0.06, 0)", "distance_to_the_next_valence_band_eV": 0.0}, "structure": {"cell": {"a": 7.743, "c": 6.864}, "sites": [["Na", "8e", 0.0904, 0.3008, 0.4664], ["Ti", "2a", 0, 0, 0], ["S", "8e", 0.0855, 0.7698, 0.8173]], "relaxed_in": "r²SCAN", "starting_structure": "a calculated one from the Open Quantum Materials Database"}, "ground_state": {"method": "r²SCAN", "program": "dft", "energy_above_hull_meV_per_atom": 15, "magnetic_order": "none"}, "notes_on_the_results": {"notes": ["The remaining notes are on the crystal's structure and ground state.", "The crystal lies 15 meV per atom above another structure of this formula, one built by analogy with a form of Na₄TiO₄, in space group P-1."]}, "run_times": {"this_property": ["r²SCAN single point with band energies, 2 runs (18 atoms, 36 k-points): 14 s (bands at 24 k-points) and 24 s (bands at 1 k-point) on 4 vCPUs (Intel Xeon).", "r²SCAN single point with band energies, 5 runs (18 atoms, 36 k-points): from 15 s (bands at 31 k-points) to 65 s (bands at 320 k-points) on 16 vCPUs (Intel Xeon), summing to 3.3 min.", "BoltzTraP2, band interpolation and Boltzmann transport (18 atoms, 10 bands, 340 irreducible k-points): 7 s on 4 vCPUs (AMD EPYC).", "Together these used 55 vCPU-minutes."]}}